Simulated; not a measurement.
{"formula": "La2NI3", "space_group": "C2/m", "property": "phonon spectrum", "method": {"name": "harmonic phonons by finite displacements in r²SCAN+rVV10", "program": "The DFT code for the forces and phonopy 4.13 for the interpolation, with our own scripts for the force constants and sums", "known_error": "In our tests of r²SCAN on insulators without moments, the highest optical frequency at Γ, without any longitudinal shift, was typically 1.3% from the measured one (91 crystals) and the entropy at 298 K 1.2% (62), with nine in ten within about 6 and 4%, but one soft polar mode was 30% too low."}, "notes": ["The force constants are from frozen waves at 6 distinct wavevectors, on a superlattice that is at least 8 Å across.", "The LO–TO splitting is from Born charges and ε∞ found by perturbation theory with r²SCAN.", "The optical frequencies at Γ are without the shift of the longitudinal modes.", "The sums over the modes are given whether or not the crystal survives to each temperature, and leave out anharmonicity and thermal expansion.", "An instability between the calculated wavevectors could be missed, as could a weak one to a uniform strain.", "The Debye temperature is that of a Debye spectrum with the same mean frequency, and can lie far from the usual one, which rests on the sound waves.", "The dispersion's lines are in the reciprocal axes of the conventional cell, and run from Γ up to the wave that doubles the primitive cell. A point with * is interpolated, which is least sure for the lowest branches, and can make a real mode imaginary. At ζ = 0 the longitudinal modes have their shift for that direction. On a superlattice under 10 Å across, a low mode with * can be off by half or more, as one was in our test of HfVGe.", "Wavevectors q are in the reciprocal axes of the conventional cell.", "The values leave out spin–orbit coupling.", "The remaining notes are on the crystal's structure and ground state.", "The gap of a halide in r²SCAN+rVV10 is typically 25 to 35% too narrow, by our tests.", "With spin–orbit coupling a gap in r²SCAN+rVV10 is usually too narrow, so it needn't be nearer the real one than the gap without."], "caution": "Some of these results are doubtful; see the notes after them.", "values": {"has_imaginary_modes": false, "highest_frequency_cm-1": 516, "optical_frequencies_at_gamma_cm-1": [44, 46, 50, 53, 61, 64, 66, 72, 77, 78, 79, 80, 84, 88, 94, 96, 102, 110, 118, 119, 121, 133, 135, 140, 158, 165, 171, 197, 227, 353, 392, 478, 482], "highest_longitudinal_frequency_at_gamma_cm-1": 516, "frequencies_at_zone_boundary_cm-1": {"q = (0, 0, 1/2)": [11, 21, 31, 32, 44, 51, 55, 66, 70, 72, 72, 73, 75, 75, 79, 79, 88, 91, 96, 106, 117, 119, 121, 121, 133, 137, 140, 163, 165, 172, 197, 227, 354, 447, 480, 484], "q = (1, 0, 1/2)": [20, 20, 25, 41, 42, 47, 47, 57, 66, 66, 72, 77, 79, 80, 83, 85, 86, 89, 100, 102, 113, 115, 121, 122, 131, 136, 149, 158, 165, 169, 198, 227, 353, 394, 483, 515], "q = (1, 0, 0)": [22, 25, 30, 32, 43, 48, 57, 63, 69, 70, 72, 74, 74, 78, 78, 79, 88, 96, 97, 99, 112, 118, 122, 127, 130, 131, 140, 165, 166, 174, 198, 227, 354, 428, 477, 508], "q = (1/2, 1/2, 1/2)": [55, 59, 59, 62, 68, 70, 71, 71, 75, 76, 81, 83, 86, 91, 92, 93, 98, 100, 105, 109, 117, 118, 121, 127, 128, 133, 135, 156, 166, 183, 300, 341, 343, 386, 438, 443], "q = (1/2, 1/2, 0)": [55, 59, 59, 63, 66, 68, 70, 71, 75, 79, 80, 82, 86, 88, 93, 97, 98, 100, 106, 108, 117, 117, 120, 126, 128, 133, 135, 156, 166, 183, 300, 341, 344, 386, 438, 443]}, "dispersion_cm-1": {"(ζ, 0, 0)": {"ζ = 0": [0, 0, 0, 44, 47, 50, 53, 62, 64, 66, 72, 77, 78, 79, 80, 84, 90, 95, 96, 102, 118, 118, 121, 126, 133, 135, 143, 158, 165, 172, 197, 227, 353, 416, 482, 506], "ζ = 1/2*": [15, 16, 28, 36, 41, 47, 54, 64, 68, 71, 72, 75, 76, 78, 80, 84, 87, 93, 99, 101, 114, 118, 122, 127, 132, 132, 142, 162, 165, 173, 198, 227, 353, 423, 480, 507], "ζ = 1": [22, 25, 30, 32, 43, 48, 57, 63, 69, 70, 72, 74, 74, 78, 78, 79, 88, 96, 97, 99, 112, 118, 122, 127, 130, 131, 140, 165, 166, 174, 198, 227, 354, 428, 477, 508]}, "(0, ζ, 0)": {"ζ = 0": [0, 0, 0, 47, 47, 50, 53, 61, 64, 66, 77, 78, 79, 79, 84, 88, 95, 96, 99, 102, 110, 118, 119, 122, 133, 135, 140, 158, 165, 171, 197, 333, 353, 392, 478, 482], "ζ = 1/2*": [55, 59, 59, 61, 65, 69, 70, 72, 75, 77, 81, 83, 86, 89, 92, 96, 97, 101, 106, 108, 115, 119, 121, 126, 128, 134, 135, 156, 166, 183, 300, 341, 343, 386, 438, 443], "ζ = 1": [22, 25, 30, 32, 43, 48, 57, 63, 69, 70, 72, 74, 74, 78, 78, 79, 88, 96, 97, 99, 112, 118, 122, 127, 130, 131, 140, 165, 166, 174, 198, 227, 354, 428, 477, 508]}, "(0, 0, ζ)": {"ζ = 0": [0, 0, 0, 44, 47, 50, 53, 62, 64, 66, 72, 77, 78, 80, 80, 84, 89, 95, 96, 102, 118, 118, 121, 126, 133, 135, 143, 158, 165, 174, 197, 227, 353, 450, 482, 482], "ζ = 1/4*": [7, 11, 27, 37, 42, 50, 52, 64, 68, 71, 72, 75, 76, 79, 79, 84, 86, 90, 97, 105, 115, 121, 121, 124, 133, 137, 140, 160, 165, 173, 197, 227, 353, 448, 480, 484], "ζ = 1/2": [11, 21, 31, 32, 44, 51, 55, 66, 70, 72, 72, 73, 75, 75, 79, 79, 88, 91, 96, 106, 117, 119, 121, 121, 133, 137, 140, 163, 165, 172, 197, 227, 354, 447, 480, 484]}}, "density_of_states": {"bin_width_cm-1": 40, "percent_of_modes": [5, 29, 30, 15, 6, 1, 1, 2, 5, 2, 1, 4, 1]}, "mean_frequency_cm-1": 141, "mean_frequency_by_element_cm-1": {"La": 119, "N": 360, "I": 83}, "debye_temperature_of_the_mean_frequency_K": 271, "widest_gap_cm-1": 0, "zero_point_energy_meV_per_atom": 26.3, "vibrational_free_energy_meV_per_atom": {"50 K": 25, "100 K": 18, "200 K": -8, "298 K": -46, "600 K": -205, "1000 K": -475}, "vibrational_entropy_J_per_K_mol_atoms": {"50 K": 7.5, "100 K": 18.1, "200 K": 32.2, "298 K": 41.4, "600 K": 58.3, "1000 K": 70.9}, "isochoric_heat_capacity_J_per_K_mol_atoms": {"50 K": 11.8, "100 K": 18.3, "200 K": 22.3, "298 K": 23.6, "600 K": 24.6, "1000 K": 24.8}, "isochoric_specific_heat_at_298_K_J_per_g_K": 0.21, "mean_on_site_force_constant_N_per_m": {"La": 141, "N": 115, "I": 58}, "rms_displacement_along_one_axis_at_298_K_Å": {"La": 0.106, "N": 0.115, "I": 0.123}, "rms_displacement_along_one_axis_at_0_K_Å": {"La": 0.037, "N": 0.063, "I": 0.043}, "rms_displacement_by_axis_at_298_K_Å": {"La": {"a": 0.114, "b": 0.104, "c": 0.108}, "N": {"a": 0.119, "b": 0.122, "c": 0.112}, "I": {"a": 0.126, "b": 0.127, "c": 0.121}}}, "structure": {"cell": {"a": 18.654, "b": 4.188, "c": 12.061, "beta": 120.65}, "sites": [["La", "4i", 0.0777, 0, 0.4548], ["La", "4i", 0.37, 0, 0.2221], ["N", "4i", 0.069, 0, 0.646], ["I", "4i", 0.1609, 0, 0.014], ["I", "4i", 0.2708, 0, 0.379], ["I", "4i", 0.4518, 0, 0.7718]], "relaxed_in": "r²SCAN+rVV10", "starting_structure": "a calculated one from the Open Quantum Materials Database"}, "ground_state": {"method": "r²SCAN+rVV10", "program": "dft", "energy_above_hull_meV_per_atom": 55, "magnetic_order": "none"}, "notes_on_the_results": {"notes": ["The zone's boundary is listed only where a wave doubles the cell. The softest mode there has 58% of its kinetic energy on I and 39% on La, and moves the atoms mostly along b.", "The spectrum has no gap wider than 6 cm⁻¹.", "The displacements are rough, since they rest on long waves that slide layers, chains or molecules past one another.", "The remaining notes are on the crystal's structure and ground state.", "The crystal lies 55 meV per atom above another structure of this formula, one built by analogy with a form of Gd₂NBr₃, in space group P-1."]}, "run_times": {"this_property": ["r²SCAN+rVV10 single point, 97 runs: from 10 s (12 atoms, 80 k-points) to 1.7 min (24 atoms, 40 k-points) on 16 vCPUs, summing to 76 min.", "r²SCAN DFPT permittivity and Born charges with their ground state (12 atoms, 40 k-points, further k-points of its own for the field's response): 62 s on 16 vCPUs (Intel Xeon).", "phonopy, phonon spectrum and thermal properties from given force constants (12 atoms): 3 s on 4 vCPUs (AMD EPYC).", "phonopy, phonon density of states from given force constants (12 atoms): 2 s on 4 vCPUs (AMD EPYC).", "phonopy, phonon dispersion from given force constants (12 atoms): 1 s on 4 vCPUs (AMD EPYC).", "Together these used 21 vCPU-hours."]}}